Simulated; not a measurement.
{"formula": "Sc2Te1.125S1.875", "space_group": "Fddd", "property": "random alloy", "of": {"alloy": "Sc2(Te1-xSx)3", "x": 0.625}, "method": {"name": "r²SCAN+rVV10 on a special quasirandom cell of 80 atoms, at 0 K and without the entropy of mixing; the gap is HSE06's without spin–orbit coupling, self-consistent on one k-point, plus what a dense mesh adds in the end members, and with degenerate band edges averaged", "program": "The DFT code, and icet 4.0 for the arrangement", "known_error": "In our tests on 150 semiconductors to which it gave 1 to 4 eV, HSE06 missed the measured gap by 0.3 eV on average, and was up to about 1 eV too narrow in ionic ones; in 15 alloys, mostly of tetrahedral semiconductors, its bowing was 0.2 eV off on average."}, "notes": ["The distances are means over each shared site's 4 nearest atoms.", "Te is spread evenly over 2 kinds of site, though real atoms may prefer one.", "The formation energy is relative to hcp Sc (ferromagnetic in r²SCAN+rVV10, unlike the real metal; the moments lower that metal by about 40 meV per Sc atom), trigonal Te and orthorhombic S₈.", "Coordinates of k are in the reciprocal axes of the conventional cell."], "caution": "Some of these results are doubtful; see the notes after them.", "structure": {"origin_choice": 2, "cell": {"a": 7.713, "b": 10.907, "c": 23.007}, "sites": [["Sc", "16g", 0.125, 0.125, 0.0423], ["Sc", "16g", 0.125, 0.125, 0.3765], [{"Te": 0.375, "S": 0.625}, "16e", 0.371, 0.125, 0.125], [{"Te": 0.375, "S": 0.625}, "32h", 0.1194, 0.3789, 0.5434]], "relaxed_in": "r²SCAN+rVV10", "starting_structure": "one between the relaxed Sc2Te3 and Sc2S3, both begun in the structure of Sc2Te3, which is a measured one from the Crystallography Open Database"}, "values": {"band_gap_eV": 1.11, "band_gap_with_spin_orbit_eV": 0.92, "gap_type": null, "valence_top_at": "Γ", "conduction_bottom_at": "zone-boundary point k = (0, 1, 0)", "least_direct_gap_eV": 1.12, "bowing_at_this_x_eV": 1.33, "bowing_with_spin_orbit_eV": 1.55, "end_members_gaps_in_this_structure_eV": {"Sc2Te3": 0.6, "Sc2S3": 1.92}, "mixing_energy_meV_per_atom": 50.9, "interaction_parameter_eV_per_shared_site": 0.362, "formation_energy_eV_per_atom": -1.874, "density_g_per_cm3": 4.03, "volume_Å3_per_atom": 24.19, "volume_above_vegards_law_percent": 0.6, "mean_nearest_neighbour_distances_Å": {"Sc–Te": 2.87, "Sc–S": 2.61}}, "ground_state": {"method": "r²SCAN+rVV10", "program": "dft", "energy_above_hull_meV_per_atom": 51}, "notes_on_the_results": {"notes": ["The valence top is the mean of levels that lie up to 0.25 eV apart in this cell.", "The direct and indirect gaps are too close to tell which is the smaller.", "The gap with spin–orbit coupling is HSE06's, less the 0.19 eV that the coupling takes from r²SCAN+rVV10's gap in this cell.", "The structure is the supercell's average, in Sc2Te3's symmetry, and the atoms lie up to 0.35 Å from its sites. A learned potential took the relaxation's first steps, and DFT finished it."]}, "run_times": {"this_property": ["r²SCAN+rVV10 single point, 4 runs (20 atoms): from 9 s (25 k-points, spin-polarised, light settings) to 15 s (96 k-points) on 16 vCPUs (AMD EPYC), summing to 48 s.", "r²SCAN+rVV10 single point, 2 runs (20 atoms, 25 k-points): 12 s (light settings) and 15 s on 4 vCPUs (AMD EPYC).", "r²SCAN+rVV10 relaxation (20 atoms, 32 k-points, 5 steps): 15 s on 16 vCPUs (AMD EPYC).", "r²SCAN+rVV10 single point with band energies, 2 runs (20 atoms, 48 k-points): 13 s (bands at 18 k-points) and 22 s (bands at 63 k-points) on 16 vCPUs.", "r²SCAN+rVV10+SOC single point with band energies (20 atoms, 25 k-points, bands at 9 k-points): 26 s on 16 vCPUs (AMD EPYC).", "r²SCAN+rVV10+SOC single point with density of states (20 atoms, 32 k-points, 256-point k-mesh for the density of states): 72 s on 16 vCPUs (AMD EPYC).", "The learned potential PET-MAD, first guess at the structure, which DFT may not use (20 atoms): 10 s on 4 vCPUs (AMD EPYC).", "r²SCAN+rVV10 single point, 3 runs (20 atoms): from 20 s to 38 s (both of those: 32 k-points) on 4 vCPUs (Intel Xeon), summing to 88 s.", "r²SCAN+rVV10 single point (20 atoms, 96 k-points): 16 s on 16 vCPUs (Intel Xeon).", "r²SCAN+rVV10 relaxation, 2 runs: 7 s (20 atoms, 24 k-points, 5 steps) and 3.5 min (80 atoms, 2×2×2 k-mesh, 6 steps) on 16 vCPUs.", "r²SCAN+rVV10 single point with band energies, 3 runs: from 4 s (20 atoms, 24 k-points, bands at 18 k-points) to 35 s (80 atoms, 1 k-point, bands at 2 k-points) on 16 vCPUs, summing to 55 s.", "r²SCAN+rVV10 single point with band energies, 3 runs (20 atoms): from 9 s (4 k-points, bands at 2 k-points) to 22 s (24 k-points, bands at 10 k-points) on 4 vCPUs (Intel Xeon), summing to 47 s.", "The learned potential PET-MAD, relaxations of the shaken end members, with the choice of their supercell (80 atoms): 31 s on 4 vCPUs (AMD EPYC).", "HSE06 single point with band energies, 2 runs (20 atoms, bands at 2 k-points): 35 s (32 k-points) and 39 s (48 k-points) on 32 vCPUs (Intel Xeon).", "HSE06 single point with band energies, 2 runs (20 atoms, 4 k-points, bands at 2 k-points): 13 to 89 s each on 16 vCPUs.", "icet and the learned potential PET-MAD, search for a special quasirandom structure, and its relaxation to start DFT from (80 atoms): 71 s on 4 vCPUs (AMD EPYC).", "r²SCAN+rVV10+SOC single point with band energies, 3 runs (bands at 2 k-points): from 6 s (20 atoms, 4 k-points) to 48 s (80 atoms, 1 k-point) on 16 vCPUs, summing to 69 s.", "HSE06 single point with unfolded bands (80 atoms, 1 k-point, bands at 2 k-points): 9.9 min on 16 vCPUs (AMD EPYC).", "Together these used 6.5 vCPU-hours.", "Of these, the runs added for a random alloy's supercell (methods run: r²SCAN+rVV10, a learned potential, HSE06, r²SCAN+rVV10+SOC) used 6.1 vCPU-hours.", "A calculation may also rest on runs that weren't added for it.", "Its runs, timed or not, include those on its pure end members."]}}